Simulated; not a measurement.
{"formula": "LuPt2Si2", "space_group": "I4/mmm", "property": "optical response and colour of a metal", "method": {"name": "r²SCAN", "program": "dft", "known_error": "In our tests on 21 metals, its reflectance near 633 nm missed the measured one by 4 percentage points in the median, but by 19 to 28 in copper, TiN and AuAl₂, and in an earlier test by 38 in VN."}, "notes": ["The spectrum is that of independent particles, without local fields or spin–orbit coupling. The free electrons' damping isn't calculated, but taken as 0.1 eV. The transitions between bands are smeared by 0.1 eV, and their lifetimes, which would smooth peaks and dips, are left out.", "A reflectance is a flat surface's at normal incidence, and the colour is that of its mirror reflection in daylight. They and ε are means over polarisations. The film is free-standing and has that mean ε, and the sunlight is AM1.5G. The sphere is far smaller than the wavelength, and a value for a range is a mean over photon energy.", "The lowest plasmon is taken as the first energy at which ε₁ rises through zero with an ε₂ under 2, or under 5 if that zero is sharp. The strongest peak of energy loss can lie far higher. Over 8 eV ε₁ often grazes zero, so the plasmon can be many eV wide, and another zero could have counted. Its energy hasn't been tested against measurement."], "caution": "The crystal's structure or ground state is in some doubt; see the notes after the results.", "structure": {"cell": {"a": 4.141, "c": 9.752}, "sites": [["Lu", "2a", 0, 0, 0], ["Pt", "4d", 0, 0.5, 0.25], ["Si", "4e", 0, 0, 0.3828]], "relaxed_in": "r²SCAN", "starting_structure": "a calculated one from the Materials Project"}, "values": {"unscreened_plasma_energy_of_free_electrons_eV": 5.18, "least_unscreened_plasma_energy_over_polarisations_eV": 4.8, "polarisation_of_plasmon_and_onset": "along c", "lowest_plasmon_eV": 17.06, "interband_onset_eV": null, "reflectance_percent": {"450 nm": 47, "550 nm": 50, "633 nm": 54, "650 nm": 57}, "permittivity_at_633_nm": {"ε1": -4.0, "ε2": 13}, "interband_ε2": {"0.5 eV": 36, "0.75 eV": 39, "1 eV": 28, "1.25 eV": 23, "1.5 eV": 19, "2 eV": 13, "3 eV": 10, "5 eV": 7.9}, "plasmonic_quality_−ε1/ε2_at_633_nm": 0.3, "colour_CIELAB": {"L*": 76, "a*": 1, "b*": 4, "C*": 4}, "sunlight_absorbed_by_an_opaque_piece_percent": 41, "daylight_through_a_10_nm_film_percent": 33, "width_of_hyperbolic_range_eV": 0.0, "absorption_of_a_small_sphere_in_water_um2_per_um3": {"400 to 700 nm": 21, "700 to 1350 nm": 5.8}, "mean_interband_ε2_from_800_to_2500_nm": 29}, "ground_state": {"method": "r²SCAN", "program": "dft", "energy_above_hull_meV_per_atom": 62, "magnetic_order": "none"}, "notes_on_the_results": {"notes": ["The free electrons' plasma energy is 5.18 eV (4.8 across c and 5.9 along c). The plasmon is given for light polarised along c, where the crystal conducts best. That polarisation's ε₁ first rises through zero at 2.92 eV, but with an ε₂ of 5.5 that is too damped to count as a plasmon. The lowest zero that is sharp, or has little loss, is the plasmon at 17.06 eV.", "Up to 8 eV, the mean ε₂ of the transitions between bands has a local peak of 8.9 at 4.3 eV. For light polarised along c, the ε₂ of the transitions between bands is already over 1 at 0.3 eV, the lowest energy that is looked at, so no onset is given. A clear window, in which it stays under 1 just above the plasmon, is looked for only where the plasmon lies under 5 eV.", "At 633 nm, depending on the polarisation, it reflects 52% across c and 58% along c, a contrast of 6 points.", "The absorption of a small sphere of it in water has no strong, clear peak between 0.5 and 5 eV, but rises to 44 μm² per μm³ by 5 eV. The sphere's plasmon needs ε₁ near −3.5 and a small ε₂.", "From 2.07 eV to 2.76 eV, ε₁ is negative for one polarisation and positive for another, and that is the widest of several such stretches. But to count as hyperbolic it has to be larger in size than ε₂ in both, and no such range is 0.05 eV wide. Within that stretch it comes nearest at 2.44 eV, where ε is 2.2 + 15i across c and −5.1 + 8.3i along c.", "The remaining notes are on the crystal's structure and ground state.", "The crystal lies 62 meV per atom above another structure of this formula, one built by analogy with a form of ErPt₂Si₂, in space group P4/nmm."]}, "run_times": {"this_property": ["r²SCAN single point with independent-particle optics (5 atoms, 864 k-points, 77 bands, k·p interpolation between the k-points): 48 s on 4 vCPUs (AMD EPYC)."]}}